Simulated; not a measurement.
{"formula": "C10H9NO6Zn", "space_group": "P-1", "property": "band gap under pressure", "method": {"name": "r²SCAN+rVV10, from cells of slightly less and more volume with the shape and atoms relaxed, at 0 K", "program": "dft", "known_error": "In our tests of r²SCAN on nine mostly stiff crystals without moments, the gap's dE/d ln V was on average 1.0 eV from the measured one and its dE/dP 7 meV per GPa, though a soft crystal's error per GPa can be many times that."}, "notes": ["Its molecules, chains or layers are only weakly bound to one another, so the modulus, and any slope per GPa, is rough.", "The remaining notes are on the crystal's structure and ground state.", "The gap in r²SCAN+rVV10 is typically 20 to 30% too narrow, by our tests."], "values": {"gap_slope_with_pressure_meV_per_GPa": -135, "gap_slope_with_log_volume_eV": 2.17, "least_direct_gap_slope_with_log_volume_eV": 1.65, "hydrostatic_bulk_modulus_GPa": 16.1}, "structure": {"cell": {"a": 7.648, "b": 8.916, "c": 8.891, "alpha": 115.15, "beta": 102.21, "gamma": 100.67}, "sites": [["N", "2i", 0.2437, 0.1709, 0.0915], ["H", "2i", 0.0802, 0.9418, 0.6833], ["H", "2i", 0.126, 0.1779, 0.1293], ["H", "2i", 0.127, 0.2119, 0.8806], ["H", "2i", 0.1798, 0.4804, 0.3444], ["H", "2i", 0.2296, 0.0411, 0.018], ["H", "2i", 0.2741, 0.4034, 0.0764], ["H", "2i", 0.3577, 0.4431, 0.7926], ["H", "2i", 0.366, 0.2267, 0.2034], ["H", "2i", 0.3767, 0.2568, 0.9454], ["Zn", "2i", 0.4012, 0.8927, 0.2557], ["C", "2i", 0.0303, 0.8186, 0.5633], ["C", "2i", 0.0861, 0.5589, 0.37], ["C", "2i", 0.0953, 0.4976, 0.7464], ["C", "2i", 0.1506, 0.7191, 0.5231], ["C", "2i", 0.1541, 0.2409, 0.5483], ["C", "2i", 0.1684, 0.6687, 0.9117], ["C", "2i", 0.215, 0.3974, 0.705], ["C", "2i", 0.2563, 0.2668, 0.9911], ["C", "2i", 0.2858, 0.1393, 0.5004], ["C", "2i", 0.3462, 0.782, 0.647], ["O", "2i", 0.1089, 0.7922, 0.9202], ["O", "2i", 0.2268, 0.0062, 0.3485], ["O", "2i", 0.2945, 0.6769, 0.0378], ["O", "2i", 0.409, 0.9451, 0.7626], ["O", "2i", 0.4359, 0.6771, 0.635], ["O", "2i", 0.4479, 0.1916, 0.6091]], "relaxed_in": "r²SCAN+rVV10", "starting_structure": "a measured one from the Crystallography Open Database"}, "ground_state": {"method": "r²SCAN+rVV10", "program": "dft", "energy_above_hull_meV_per_atom": 145, "band_gap_eV": 3.59, "magnetic_order": "none"}, "notes_on_the_results": {"notes": ["With 2% less and more volume (steps of 0.02 in ln V), and the shape and atoms relaxed, the pressure changes by +0.35 and −0.30 GPa, which is a bulk modulus of 16.1 GPa. Each 1% of volume changes a by 0.51%, b by 0.16% and c by 0.53%, and the angles too.", "The r²SCAN+rVV10 gap changes by −42 meV when squeezed and by +45 meV when stretched, so dE/d ln V is 2.17 eV and dE/dP is −134.6 meV per GPa.", "The least direct gap changes by −32 meV when squeezed and by +34 meV when stretched, so its dE/d ln V is 1.65 eV and its dE/dP is −102.3 meV per GPa."]}, "run_times": {"this_property": ["r²SCAN+rVV10 relaxation in a fixed cell, 11 runs (54 atoms, 96 k-points): from 28 s (1 step) to 1.9 min (8 steps) on 16 vCPUs (AMD EPYC), summing to 15 min.", "r²SCAN+rVV10 single point with band energies, 3 runs (54 atoms, 3×3×3 k-mesh): from 12 s (bands at 53 k-points) to 25 s (bands at 80 k-points) on 16 vCPUs (AMD EPYC), summing to 61 s.", "Together these used 4.3 vCPU-hours."]}}